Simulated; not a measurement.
{"material": "amorphous SiO₂/largely crystalline HfO₂ with an oxide layer of 75% P and 25% Ge", "family": "dipole layers between amorphous silica and largely crystalline hafnia", "design": {"dopant": "P", "codopant": "Ge", "share": 25}, "added_cations_1e14_per_cm2": {"Ge": 1.81, "P": 5.44}, "method": "Learned potentials made this structure. NEP89 quenched the two films, and PET-MAD relaxed them, and then, with every mass set to 25 u, melted the middle of the stack at 5000 K, held it at 3200 K for 4.5 ps, cooled it to 1400 K in 9 ps and then to 100 K, and relaxed it. r²SCAN at 500 eV (PAW, Γ point, dipole correction) then relaxed it for up to 12 steps, towards 0.12 eV/Å. Atoms tagged 0 stayed where the potentials put them, and those tagged 2 moved as one body. The undoped stacks' and crystalline oxides' values were calculated beforehand in the DFT code, with the same PAW files. A threshold shift is the vacuum step of a blank, which is the same stack with a layer of HfO₂, less this stack's. In trials with P alone, no chain of bonds joined the silica to the hafnia in 3 of 16 cells. The shift of such a cell is that of two separate faces with the oxide between them, and not of a bonded gate stack.", "check_against_measurements": "This method missed its check: for six elements, differences between mean shifts were 0.32 V off, where 0.25 was allowed and predicting no change gives 0.44. That supports a large change's direction, and not its size. The other quantities are unchecked. No measured shift was compared for Ge. No measured shift was compared for P.", "limits": "There is no silicon channel, gate metal or fixed charge, and the layer was put at the interface by hand. The potentials have no explicit long-range electrostatics. PET-MAD's energies favour large dipoles more than r²SCAN's do, so it probably exaggerates differences between layers. The slab's free faces can set its gap. The melt's height is fixed by an assumed volume for each oxide, which the added thickness mostly repeats.", "note": "This is one small glass. Its step scatters from glass to glass by 0.6 to 1.2 V, depending on the layer, so only the mean of many is a prediction. A state's shares are as the DFT code divides it among the atoms, and another division would give other shares.", "zero_of_the_shifts": "The blank only adds HfO₂ to HfO₂, which should shift nothing, yet its vacuum step lies 0.26 ± 0.05 V from that of the stack with no layer, for an unknown cause. So the zero of these shifts is unsure by about that much, and those from the blank were mostly more negative than the measured ones. This layer's mean shift is negative from the blank and positive from the stack with no layer, so the calculation doesn't show which way it moves a threshold.", "threshold_shift_of_all_cells_V": {"mean": -0.185, "standard_error": 0.107, "cells": 119, "mean_from_the_stack_with_no_layer": 0.08}, "r2SCAN": {"vacuum_step_hafnia_less_silica_eV": -0.848, "slab_gap_eV": 3.916, "highest_filled_state_shares": {"O": 0.94, "Si": 0.0, "Hf": 0.06, "P": 0.0, "Ge": 0.0}, "lowest_empty_state_shares": {"O": 0.46, "Si": 0.01, "Hf": 0.48, "P": 0.03, "Ge": 0.02}, "threshold_shift_V": -0.697, "largest_force_left_eV_per_angstrom": 0.086, "dopants": {"Ge": {"effective_coordination_number": 3.94, "oxygen_bond_angstrom": 1.753, "share_of_its_oxygens_on_Si": 0.25, "share_of_its_oxygens_on_Hf": 0.38}, "P": {"effective_coordination_number": 3.7, "oxygen_bond_angstrom": 1.527, "share_of_its_oxygens_on_Si": 0.19, "share_of_its_oxygens_on_Hf": 0.43}}, "Si_O_Si_bridges": 45, "oxygens_on_one_Si": 6, "O_O_bonds": 0}, "structure_from_the_learned_potentials": {"cell_angstrom": [10.5, 10.5, 30.0], "elements": "O Si Si Si O O O Si O O O O O O O Si O O Si Si O O Si O O Si O O Si O Si O Si O Si O O O Si O O O O O Si Si O O O Si O O O O Si O O Si O O O O O Si O Si O Si Si Si O O O O O Hf O Hf O O Hf Hf Hf Hf Hf O O O Hf O O O O Hf O Hf O O O O O O O O O O O O O Hf O Hf Hf O Hf Hf O O O O Hf Hf O O O Hf O O Hf O Hf Hf Hf O O O Hf O O O O Hf O O O O O O O O O O O P P O O O P Ge O O P P O O P O O O Ge", "tags": "111010100110101011000100100011101000011111101111011010101000010100111010111121111111212121222221221212221222122122211111211122211122221122122121111111111111111111111111111", "positions_angstrom": [[5.627, 9.071, 14.472], [6.388, 8.806, 10.323], [0.625, 6.779, 12.061], [6.634, 8.382, 7.35], [3.336, 9.46, 12.772], [3.826, 2.789, 8.664], [7.336, 9.903, 11.068], [9.465, 2.589, 8.117], [0.504, 2.255, 7.653], [6.219, 1.195, 15.188], [10.175, 7.156, 10.851], [0.215, 10.23, 7.611], [1.025, 5.226, 12.211], [9.564, 5.928, 5.93], [5.265, 0.557, 12.808], [0.152, 10.073, 5.975], [0.391, 2.867, 11.512], [7.184, 4.675, 11.246], [8.408, 1.641, 5.68], [4.251, 2.934, 7.125], [5.741, 6.997, 7.351], [4.892, 9.283, 10.746], [5.97, 5.375, 7.272], [7.142, 5.053, 6.208], [6.45, 7.144, 10.475], [5.689, 0.572, 5.942], [8.088, 7.968, 6.806], [10.138, 7.206, 8.24], [10.305, 1.614, 10.706], [10.412, 7.175, 13.485], [7.034, 5.663, 9.988], [8.391, 1.663, 7.315], [3.798, 2.602, 10.275], [6.766, 9.087, 8.792], [2.854, 0.858, 5.988], [1.548, 0.157, 5.316], [4.211, 0.313, 5.272], [1.0, 0.888, 9.846], [10.023, 6.25, 9.512], [5.638, 4.306, 13.178], [5.198, 3.058, 10.893], [7.69, 10.431, 13.507], [2.686, 3.683, 10.755], [4.683, 4.481, 6.825], [6.174, 0.047, 14.052], [3.004, 7.919, 13.065], [4.166, 5.13, 15.147], [9.236, 2.26, 9.664], [3.076, 2.492, 6.063], [6.35, 3.475, 11.92], [0.538, 4.966, 9.699], [6.43, 4.784, 8.708], [8.495, 5.893, 9.461], [9.149, 4.119, 7.721], [5.057, 5.654, 13.898], [2.651, 0.53, 7.598], [1.987, 7.586, 11.866], [9.586, 7.378, 6.707], [9.504, 0.503, 5.282], [8.792, 3.213, 5.282], [6.974, 1.133, 5.092], [3.564, 1.082, 10.88], [6.045, 9.573, 6.437], [4.224, 10.372, 11.761], [5.433, 1.809, 6.979], [8.686, 4.574, 6.227], [9.492, 0.659, 11.692], [7.917, 0.582, 12.044], [1.178, 4.172, 11.001], [1.196, 0.878, 8.232], [7.306, 2.146, 12.104], [10.424, 8.464, 5.81], [0.856, 4.007, 18.654], [4.768, 1.572, 17.262], [1.368, 3.278, 21.187], [8.504, 6.813, 19.461], [10.201, 1.331, 23.093], [3.234, 4.01, 20.787], [4.916, 7.975, 21.319], [8.195, 5.131, 20.514], [4.625, 1.589, 19.359], [10.196, 4.054, 20.349], [0.012, 9.983, 20.93], [6.686, 9.11, 20.851], [6.701, 5.11, 24.482], [2.854, 5.87, 20.184], [4.953, 9.062, 24.846], [4.834, 2.628, 21.289], [4.953, 7.694, 23.376], [10.443, 6.089, 19.788], [3.197, 3.859, 22.896], [6.701, 6.578, 23.087], [10.205, 3.859, 22.899], [10.201, 5.108, 24.484], [3.199, 1.33, 23.09], [8.415, 1.367, 19.414], [4.948, 3.813, 24.846], [1.454, 9.058, 24.848], [3.369, 0.798, 15.243], [10.2, 6.578, 23.091], [7.648, 0.647, 17.7], [1.453, 3.812, 24.858], [1.45, 1.001, 24.908], [8.451, 1.005, 24.907], [0.684, 2.012, 16.397], [8.448, 6.256, 24.905], [6.708, 3.857, 22.898], [4.952, 1.003, 24.9], [5.07, 5.65, 17.957], [4.952, 2.444, 23.375], [6.709, 9.107, 22.892], [1.16, 4.034, 16.796], [1.45, 7.693, 23.373], [1.45, 6.255, 24.905], [8.452, 7.695, 23.374], [1.673, 7.011, 19.078], [8.608, 2.683, 21.154], [10.283, 0.782, 19.463], [7.349, 3.346, 16.654], [1.269, 8.375, 20.594], [10.201, 10.355, 24.479], [3.201, 9.572, 20.64], [1.656, 0.223, 21.474], [8.004, 5.514, 17.83], [3.203, 6.579, 23.091], [6.704, 10.359, 24.478], [10.203, 9.108, 22.892], [8.459, 7.87, 21.203], [6.715, 3.792, 20.831], [6.632, 7.712, 19.341], [1.45, 2.446, 23.382], [8.453, 2.448, 23.38], [3.2, 10.355, 24.477], [8.456, 3.813, 24.857], [8.209, 10.42, 20.754], [7.16, 8.199, 16.294], [3.2, 5.108, 24.482], [6.705, 1.33, 23.088], [5.204, 10.431, 20.554], [4.953, 6.255, 24.908], [8.455, 9.062, 24.849], [4.836, 6.714, 19.644], [3.2, 9.107, 22.891], [3.506, 3.16, 19.099], [2.102, 7.784, 14.493], [2.39, 5.864, 17.322], [3.088, 0.362, 19.219], [4.145, 6.755, 13.068], [3.443, 8.098, 19.138], [5.224, 5.122, 20.782], [9.429, 8.246, 18.126], [9.655, 4.286, 16.419], [6.557, 2.416, 19.408], [10.433, 8.766, 17.116], [10.454, 0.916, 15.622], [10.136, 10.232, 16.756], [8.94, 3.318, 18.609], [9.007, 1.475, 15.362], [0.739, 7.072, 14.798], [4.02, 6.0, 16.663], [10.328, 7.938, 15.743], [3.024, 3.132, 16.324], [3.681, 1.789, 16.258], [6.014, 7.886, 15.452], [6.26, 6.616, 14.51], [0.557, 0.296, 14.451], [8.482, 4.159, 17.372], [1.328, 8.521, 17.613], [4.61, 7.629, 16.12], [0.935, 5.67, 15.242], [7.509, 1.584, 16.286]]}, "structure_after_r2SCAN": {"cell_angstrom": [10.5, 10.5, 30.0], "elements": "O Si Si Si O O O Si O O O O O O O Si O O Si Si O O Si O O Si O O Si O Si O Si O Si O O O Si O O O O O Si Si O O O Si O O O O Si O O Si O O O O O Si O Si O Si Si Si O O O O O Hf O Hf O O Hf Hf Hf Hf Hf O O O Hf O O O O Hf O Hf O O O O O O O O O O O O O Hf O Hf Hf O Hf Hf O O O O Hf Hf O O O Hf O O Hf O Hf Hf Hf O O O Hf O O O O Hf O O O O O O O O O O O P P O O O P Ge O O P P O O P O O O Ge", "tags": "111010100110101011000100100011101000011111101111011010101000010100111010111121111111212121222221221212221222122122211111211122211122221122122121111111111111111111111111111", "positions_angstrom": [[5.802, 9.09, 14.572], [6.454, 8.814, 10.344], [0.731, 6.779, 12.131], [6.634, 8.382, 7.35], [3.464, 9.451, 12.857], [3.826, 2.789, 8.664], [7.439, 9.892, 11.07], [9.465, 2.589, 8.117], [0.504, 2.255, 7.653], [6.501, 1.177, 15.346], [10.274, 7.157, 10.911], [0.215, 10.23, 7.611], [1.122, 5.22, 12.218], [9.564, 5.928, 5.93], [5.368, 0.58, 12.939], [0.152, 10.073, 5.975], [0.408, 2.901, 11.493], [7.224, 4.675, 11.244], [8.408, 1.641, 5.68], [4.251, 2.934, 7.125], [5.741, 6.997, 7.351], [4.994, 9.32, 10.832], [5.97, 5.375, 7.272], [7.142, 5.053, 6.208], [6.499, 7.149, 10.469], [5.689, 0.572, 5.942], [8.088, 7.968, 6.806], [10.138, 7.206, 8.24], [10.343, 1.633, 10.706], [10.579, 7.118, 13.606], [7.069, 5.659, 9.99], [8.391, 1.663, 7.315], [3.85, 2.598, 10.291], [6.766, 9.087, 8.792], [2.854, 0.858, 5.988], [1.548, 0.157, 5.316], [4.211, 0.313, 5.272], [1.039, 0.906, 9.845], [10.071, 6.28, 9.55], [5.745, 4.317, 13.229], [5.234, 3.103, 10.912], [7.804, 10.452, 13.521], [2.719, 3.663, 10.746], [4.683, 4.481, 6.825], [6.327, 0.077, 14.165], [3.14, 7.908, 13.139], [4.365, 5.136, 15.277], [9.259, 2.248, 9.661], [3.076, 2.492, 6.063], [6.4, 3.482, 11.943], [0.588, 4.994, 9.699], [6.43, 4.784, 8.708], [8.547, 5.893, 9.507], [9.149, 4.119, 7.721], [5.201, 5.661, 13.99], [2.651, 0.53, 7.598], [2.1, 7.579, 11.953], [9.586, 7.378, 6.707], [9.504, 0.503, 5.282], [8.792, 3.213, 5.282], [6.974, 1.133, 5.092], [3.667, 1.09, 10.954], [6.045, 9.573, 6.437], [4.337, 10.4, 11.87], [5.433, 1.809, 6.979], [8.686, 4.574, 6.227], [9.562, 0.674, 11.707], [7.986, 0.586, 12.052], [1.228, 4.187, 10.993], [1.196, 0.878, 8.232], [7.354, 2.145, 12.089], [10.424, 8.464, 5.81], [1.185, 3.887, 18.819], [5.033, 1.43, 17.49], [1.725, 3.275, 21.419], [8.855, 6.738, 19.715], [10.554, 1.3, 23.354], [3.604, 3.992, 21.033], [5.261, 7.908, 21.562], [8.562, 5.068, 20.758], [4.964, 1.542, 19.603], [10.557, 3.965, 20.532], [0.335, 9.952, 21.189], [7.017, 9.042, 21.108], [7.054, 5.079, 24.742], [3.199, 5.83, 20.365], [5.305, 9.031, 25.107], [5.19, 2.587, 21.545], [5.305, 7.663, 23.636], [10.803, 6.002, 19.978], [3.549, 3.828, 23.157], [7.053, 6.546, 23.348], [10.557, 3.828, 23.16], [10.553, 5.077, 24.745], [3.552, 1.299, 23.351], [8.722, 1.295, 19.635], [5.301, 3.781, 25.107], [1.806, 9.027, 25.108], [3.71, 0.806, 15.372], [10.553, 6.547, 23.352], [7.957, 0.607, 17.894], [1.806, 3.78, 25.119], [1.803, 0.97, 25.169], [8.803, 0.974, 25.168], [0.962, 1.948, 16.527], [8.8, 6.225, 25.166], [7.061, 3.826, 23.159], [5.305, 0.972, 25.161], [5.322, 5.699, 18.088], [5.304, 2.413, 23.636], [7.061, 9.076, 23.153], [1.453, 3.975, 16.97], [1.803, 7.662, 23.634], [1.802, 6.224, 25.166], [8.804, 7.664, 23.634], [2.006, 6.988, 19.286], [8.953, 2.623, 21.381], [10.608, 0.781, 19.74], [7.678, 3.271, 16.843], [1.565, 8.356, 20.768], [10.554, 10.324, 24.74], [3.529, 9.528, 20.902], [1.98, 0.153, 21.767], [8.273, 5.424, 18.094], [3.555, 6.548, 23.352], [7.056, 10.327, 24.738], [10.556, 9.076, 23.152], [8.82, 7.82, 21.442], [7.072, 3.734, 21.086], [6.992, 7.653, 19.59], [1.803, 2.415, 23.643], [8.806, 2.417, 23.641], [3.553, 10.324, 24.738], [8.809, 3.782, 25.118], [8.526, 10.363, 20.987], [7.341, 8.18, 16.379], [3.552, 5.076, 24.743], [7.057, 1.298, 23.349], [5.553, 10.374, 20.79], [5.305, 6.224, 25.169], [8.807, 9.03, 25.11], [5.182, 6.682, 19.833], [3.553, 9.076, 23.152], [3.879, 3.133, 19.356], [2.28, 7.763, 14.574], [2.631, 5.828, 17.482], [3.397, 0.351, 19.528], [4.279, 6.739, 13.14], [3.771, 8.071, 19.374], [5.598, 5.077, 20.945], [9.76, 8.149, 18.3], [9.957, 4.283, 16.652], [6.892, 2.374, 19.647], [10.747, 8.678, 17.278], [10.747, 0.828, 15.777], [10.458, 10.152, 16.934], [9.259, 3.23, 18.811], [9.285, 1.348, 15.509], [0.95, 7.008, 14.901], [4.25, 6.01, 16.802], [10.587, 7.856, 15.903], [3.351, 3.071, 16.576], [3.996, 1.728, 16.456], [6.189, 7.894, 15.536], [6.412, 6.638, 14.566], [0.85, 0.208, 14.605], [8.783, 4.093, 17.6], [1.652, 8.445, 17.749], [4.79, 7.634, 16.21], [1.197, 5.611, 15.328], [7.811, 1.512, 16.458]]}, "run_times": ["melt and quench of 2 cells with the learned potential PET-MAD, 64 runs (171 atoms): 2,592 to 8,457 s each on 4 vCPUs (AMD EPYC, Intel Xeon).", "r²SCAN relaxation, 127 runs (171 atoms): 116 to 1,870 s each on 16 vCPUs (AMD EPYC, Intel Xeon).", "HSE06 single point, 4 runs (171 atoms): 499 to 594 s each on 16 vCPUs (AMD EPYC)."]}